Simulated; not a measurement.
{"formula": "Th2S3", "space_group": "Pnma", "property": "Bader charges", "method": {"name": "r²SCAN, with Bader's analysis of the density", "program": "our DFT code", "known_error": "In our tests on over 100 crystals, our DFT code's and VASP's mean charges of an element differed by 0.01 e in the median, and by about 0.3 e at most, in perchlorates, where our DFT code's match a calculation with all the electrons."}, "notes": ["Sites are numbered by element in the order of the structure's list, and are given only where an element's atoms differ by 0.05 e or more.", "A Bader charge is not an oxidation state: in a salt it's usually smaller, and in an alloy it also counts how the atoms share the space.", "Our own script averages the atoms' charges, and gives any maximum of the density on a bond between two like atoms of a non-metal or metalloid to those atoms.", "Electrons between the atoms, as in an electride, count as an atom's unless the density has a maximum there.", "The values leave out spin–orbit coupling."], "caution": "The crystal's structure or ground state is in some doubt; see the notes after the results.", "values": {"mean_charges_e": {"Th": 2.01, "S": -1.34}, "charges_of_unlike_sites_e": {"Th1": 1.93, "Th2": 2.09, "S1": -1.37, "S2": -1.3, "S3": -1.36}, "mean_basin_volumes_Å3": {"Th": 22.1, "S": 24.4}}, "structure": {"cell": {"a": 10.877, "b": 3.932, "c": 10.982}, "sites": [["Th", "4c", 0.0186, 0.25, 0.1836], ["Th", "4c", 0.1955, 0.25, 0.5142], ["S", "4c", 0.1243, 0.25, 0.9444], ["S", "4c", 0.2812, 0.25, 0.2021], ["S", "4c", 0.447, 0.25, 0.8763]], "relaxed_in": "r²SCAN", "starting_structure": "a calculated one from the Materials Project"}, "ground_state": {"method": "r²SCAN", "program": "our DFT code", "energy_above_hull_meV_per_atom": 0, "magnetic_order": "ferromagnetic", "kind_of_order_is_decided_in_this_method": false}, "notes_on_the_results": {"notes": ["The remaining notes are on the crystal's structure and ground state.", "Learned potentials relaxed some other structures of this formula and put them higher, and DFT didn't calculate them, so one may still be lower.", "The magnetic order is undecided, since the lowest states are too close to rank with confidence. DFT often gives a metal weak moments that the real one lacks, so this one's may not be real."]}, "run_times": {"this_property": ["Our DFT code, r²SCAN single point with Bader charges (20 atoms, 216 k-points, spin-polarised): 88 s on 16 vCPUs (AMD EPYC)."]}}